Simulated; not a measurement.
{"formula": "MnFe6Al5", "space_group": "Cmmm", "property": "phonon spectrum", "method": {"name": "harmonic phonons by finite displacements in r²SCAN", "program": "Our DFT code for the forces and phonopy 4.13 for the interpolation, with our own scripts for the force constants and sums", "known_error": "In our tests of r²SCAN, 11 of 136 crystals with a measured structure had an imaginary mode, and in 7 crystals whose lowest mode was at 20i to 73i cm⁻¹, VASP's lay within 9 cm⁻¹ of it."}, "notes": ["The force constants are from frozen waves at 12 distinct wavevectors, on a superlattice that is at least 13 Å across.", "The k-mesh stands for a supercell 42 Å across, and not the 48 or more that we aim at in a metal, to keep within our limits on one calculation's memory and time. The softest waves were calculated again with more k-points.", "The electrons are smeared by 0.15 eV, which weakens any anomaly that comes from the Fermi surface.", "The zone's boundary is listed only where a wave doubles the cell.", "The k-points can move a metal's low modes far: in our tests a denser mesh raised one by half in one metal, and made a large imaginary one real in another.", "The dispersion's lines are in the reciprocal axes of the conventional cell, and run from Γ up to the wave that doubles the primitive cell. A point with * is interpolated, which is least sure for the lowest branches, and can make a real mode imaginary. A mode with * that lies below the lowest calculated one may be the interpolation's own error.", "A negative frequency is an imaginary one.", "Wavevectors q are in the reciprocal axes of the conventional cell. After ≡ comes the shortest equivalent one.", "The remaining notes are on the crystal's structure and ground state.", "r²SCAN puts the magnetic metals Cr, Fe and Co too low in energy beside many of their compounds, so one that has been made can seem unstable, most of all where that element is among its competing phases.", "r²SCAN can give a metal moments that are too large, or that the real one lacks, and can choose the wrong order."], "caution": "Some of these results are doubtful; see the notes after them.", "values": {"has_imaginary_modes": true, "most_imaginary_frequency_cm-1": -37, "most_imaginary_at": "q = (1/2, 0, 0)", "highest_frequency_cm-1": 393, "optical_frequencies_at_gamma_cm-1": [82, 95, 106, 124, 170, 182, 189, 193, 193, 213, 216, 222, 228, 230, 230, 231, 236, 254, 276, 281, 292, 298, 310, 311, 312, 335, 338, 339, 351, 360, 369, 370, 383], "frequencies_at_zone_boundary_cm-1": {"q = (1/2, 1/2, 0)": [15, 64, 105, 114, 114, 151, 164, 173, 197, 197, 201, 208, 210, 216, 219, 222, 232, 235, 237, 249, 257, 275, 279, 283, 284, 286, 299, 309, 329, 338, 343, 344, 345, 358, 385, 393], "q = (1, 0, 0) ≡ (0, 1, 0)": [48, 52, 85, 107, 113, 116, 125, 131, 156, 160, 170, 202, 211, 215, 224, 228, 230, 232, 241, 243, 264, 281, 288, 290, 298, 300, 304, 313, 320, 334, 353, 357, 360, 371, 377, 377], "q = (1/2, 1/2, 1/2)": [82, 98, 98, 104, 109, 147, 161, 172, 173, 180, 182, 182, 201, 207, 208, 208, 217, 225, 230, 259, 261, 285, 301, 309, 315, 316, 323, 327, 328, 335, 338, 339, 340, 346, 357, 362], "q = (1, 0, 1/2) ≡ (0, 1, 1/2)": [97, 98, 101, 105, 129, 129, 134, 138, 159, 161, 163, 165, 168, 180, 205, 208, 213, 220, 238, 258, 268, 286, 290, 316, 317, 320, 324, 329, 334, 336, 338, 340, 342, 347, 354, 369], "q = (0, 0, 1/2)": [112, 123, 125, 127, 131, 136, 138, 145, 145, 145, 149, 155, 161, 171, 192, 196, 197, 206, 248, 258, 276, 311, 315, 317, 319, 322, 323, 329, 330, 331, 331, 338, 342, 344, 348, 369]}, "dispersion_cm-1": {"(ζ, 0, 0)": {"ζ = 0": [0, 0, 0, 82, 95, 106, 124, 171, 182, 189, 193, 193, 213, 216, 222, 228, 230, 230, 231, 236, 254, 277, 281, 292, 298, 310, 311, 312, 335, 338, 339, 351, 360, 369, 370, 383], "ζ = 5/12*": [-38, 65, 82, 116, 128, 169, 175, 177, 188, 188, 195, 197, 205, 217, 219, 220, 224, 229, 241, 253, 254, 268, 290, 290, 291, 294, 303, 308, 319, 337, 344, 345, 346, 357, 384, 393], "ζ = 1/2": [-37, 74, 78, 113, 147, 167, 172, 175, 179, 186, 196, 201, 215, 215, 219, 221, 226, 231, 245, 255, 255, 272, 282, 284, 287, 294, 300, 306, 317, 339, 345, 345, 347, 356, 385, 393], "ζ = 1": [48, 52, 85, 107, 113, 116, 125, 131, 156, 160, 170, 202, 211, 215, 224, 228, 230, 232, 241, 243, 264, 281, 288, 290, 298, 300, 304, 313, 320, 334, 353, 357, 360, 371, 377, 377]}, "(0, ζ, 0)": {"ζ = 0": [0, 0, 0, 82, 95, 106, 124, 171, 182, 189, 193, 193, 213, 216, 222, 228, 230, 230, 231, 236, 254, 277, 281, 292, 298, 310, 311, 312, 335, 338, 339, 351, 360, 369, 370, 383], "ζ = 1/2": [23, 57, 78, 80, 97, 112, 118, 150, 158, 165, 203, 211, 211, 216, 225, 228, 229, 230, 237, 239, 258, 279, 281, 282, 298, 305, 306, 321, 331, 335, 350, 352, 359, 370, 373, 380], "ζ = 1": [48, 52, 85, 107, 113, 116, 125, 131, 156, 160, 170, 202, 211, 215, 224, 228, 230, 232, 241, 243, 264, 281, 288, 290, 298, 300, 304, 313, 320, 334, 353, 357, 360, 371, 377, 377]}, "(0, 0, ζ)": {"ζ = 0": [0, 0, 0, 82, 95, 106, 124, 171, 182, 189, 193, 193, 213, 216, 222, 228, 230, 230, 231, 236, 254, 277, 281, 292, 298, 310, 311, 312, 335, 338, 339, 351, 360, 369, 370, 383], "ζ = 1/4*": [60, 68, 83, 98, 109, 115, 118, 166, 171, 173, 186, 190, 195, 198, 200, 201, 209, 212, 240, 250, 270, 295, 300, 301, 311, 314, 315, 316, 329, 335, 338, 347, 356, 357, 369, 369], "ζ = 1/2": [112, 123, 125, 127, 131, 136, 138, 145, 145, 145, 149, 155, 161, 171, 192, 196, 197, 206, 248, 258, 276, 311, 315, 317, 319, 322, 323, 329, 330, 331, 331, 338, 342, 344, 348, 369]}}, "density_of_states": {"bin_width_cm-1": 20, "percent_of_modes": [0, 1, 1, 2, 3, 5, 5, 5, 5, 9, 10, 6, 4, 3, 7, 9, 10, 10, 5, 1], "percent_imaginary": 0.3}, "mean_frequency_cm-1": null, "zero_point_energy_meV_per_atom": null, "vibrational_entropy_J_per_K_mol_atoms": null, "isochoric_heat_capacity_J_per_K_mol_atoms": null}, "structure": {"cell": {"a": 4.28, "b": 12.821, "c": 5.503}, "sites": [["Mn", "2a", 0, 0, 0], ["Fe", "4l", 0, 0.5, 0.2628], ["Fe", "8n", 0, 0.1664, 0.2431], ["Al", "2d", 0, 0, 0.5], ["Al", "4i", 0, 0.3382, 0], ["Al", "4j", 0, 0.3296, 0.5]], "relaxed_in": "r²SCAN", "starting_structure": "a calculated one from the Alexandria database"}, "ground_state": {"method": "r²SCAN", "program": "our DFT code", "energy_above_hull_meV_per_atom": 108, "magnetic_order": "antiferromagnetic"}, "notes_on_the_results": {"notes": ["There are imaginary modes at 1 of the 12 wavevectors that were calculated. The lowest calculated mode is 37i cm⁻¹ at q = (1/2, 0, 0). It has 78% of its kinetic energy on Fe and 19% on Al. Fe moves furthest. So in r²SCAN the crystal would distort at 0 K, but that functional can invent such a mode in a magnetic metal. In our test it gave a stable ferromagnet (hcp Co) a mode of about 250i cm⁻¹ in two codes, where PBEsol has a real one at 266 cm⁻¹.", "The sums over the modes don't count as values, since they need every mode to be real. With every imaginary mode, which is 0.3% of all, taken as a real one of the same size, the sums over the zone give a mean frequency of 238 cm⁻¹, a zero-point energy of 44.2 meV per atom, and at 298 K an entropy of 25.5 and a heat capacity of 22.1 J/(K·mol of atoms).", "The forces are those of its calculated antiferromagnetic order at 0 K.", "The remaining notes are on the crystal's structure and ground state.", "Against the structure on which the magnetic orders were first compared, the lowest one's relaxation strains the crystal by up to 1.6% and shifts atoms by up to 0.14 Å."]}, "run_times": {"this_property": ["Our DFT code, r²SCAN single point, 134 runs (spin-polarised): from 35 s (24 atoms, 192 k-points) to 17 min (48 atoms, 256 k-points) on 16 vCPUs, summing to 13 h.", "phonopy, phonon spectrum and thermal properties from given force constants (12 atoms): 2 s on 4 vCPUs (AMD EPYC).", "phonopy, phonon density of states from given force constants (12 atoms): 2 s on 4 vCPUs (AMD EPYC).", "phonopy, phonon dispersion from given force constants (12 atoms): 1 s on 4 vCPUs (AMD EPYC).", "Together these used 206 vCPU-hours."]}}